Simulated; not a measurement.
{"formula": "CaLaMnMoO6", "space_group": "Pc", "property": "band gap and magnetic moments under pressure", "method": {"name": "r²SCAN+U (U = 1.7 eV on Mn and 2.7 eV on Mo), from cells of slightly less and more volume with the shape and atoms relaxed, at 0 K", "program": "dft", "known_error": "In our tests of r²SCAN on nine mostly stiff crystals without moments, the gap's dE/d ln V was on average 1.0 eV from the measured one and its dE/dP 7 meV per GPa, though a soft crystal's error per GPa can be many times that, and those tests say nothing of a magnet's slopes."}, "notes": ["The remaining notes are on the crystal's structure and ground state.", "The gap in r²SCAN+U may be too narrow, but a U on Mo or W can also open a gap in a crystal that is really a metal.", "r²SCAN+U can choose the wrong magnetic order, or give one to a crystal that really has none."], "values": {"gap_slope_with_pressure_meV_per_GPa": -33.2, "gap_slope_with_log_volume_eV": 4.88, "least_direct_gap_slope_with_log_volume_eV": 5.0, "log_moment_slope_with_log_volume": 0.21, "hydrostatic_bulk_modulus_GPa": 147}, "structure": {"cell": {"a": 5.546, "b": 5.689, "c": 9.665, "beta": 124.23}, "sites": [["Ca", "2a", 0, 0.1949, 0], ["La", "2a", 0.4699, 0.2994, 0.4898], ["Mn", "2a", 0.2326, 0.2482, 0.7446], ["Mo", "2a", 0.732, 0.2486, 0.244], ["O", "2a", 0.0725, 0.0547, 0.2931], ["O", "2a", 0.3871, 0.4419, 0.1941], ["O", "2a", 0.5003, 0.0273, 0.6963], ["O", "2a", 0.5922, 0.2834, 0.003], ["O", "2a", 0.8852, 0.2127, 0.4884], ["O", "2a", 0.9619, 0.4703, 0.7984]], "relaxed_in": "r²SCAN+U (U = 1.7 eV on Mn and 2.7 eV on Mo)", "starting_structure": "a calculated one from the Alexandria database"}, "ground_state": {"method": "r²SCAN+U", "program": "dft", "energy_above_hull_meV_per_atom": 13, "band_gap_eV": 1.28, "magnetic_order": "antiferromagnetic"}, "notes_on_the_results": {"notes": ["With 2% less and more volume (steps of 0.02 in ln V), and the shape and atoms relaxed, in the same magnetic order, the pressure changes by +3.06 and −2.81 GPa, which is a bulk modulus of 147 GPa. Each 1% of volume changes a by 0.31%, b by 0.36% and c by 0.35%, and the angles too.", "The r²SCAN+U gap changes by −100 meV when squeezed and by +95 meV when stretched, so dE/d ln V is 4.88 eV and dE/dP is −33.2 meV per GPa.", "The least direct gap changes by −103 meV when squeezed and by +97 meV when stretched, so its dE/d ln V is 5.00 eV and its dE/dP is −34.1 meV per GPa.", "The integral of the spin density's size, which is 0.59 μB per atom, changes by −0.44% when squeezed and by +0.42% when stretched, so d ln m/d ln V is 0.21."]}, "run_times": {"this_property": ["r²SCAN+U relaxation in a fixed cell, 7 runs (40 atoms, 75 k-points, spin-polarised): from 1.7 min (2 steps) to 4.0 min (7 steps) on 16 vCPUs (AMD EPYC), summing to 21 min.", "r²SCAN+U single point with band energies, 3 runs (40 atoms, 75 k-points, bands at 39 k-points, spin-polarised): 85 s to 1.7 min each on 16 vCPUs (AMD EPYC), summing to 4.6 min.", "Together these used 6.9 vCPU-hours."]}}